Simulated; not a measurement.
{"formula": "Ba2CeNpO6", "space_group": "Fm-3m", "property": "band gap", "method": {"name": "HSE06, without phonons or spin–orbit coupling", "program": "dft", "known_error": "We have no test on such magnets, and in our tests on four magnetic dioxides of actinides HSE06 missed the measured gap by 0.3 eV on average."}, "notes": ["HSE06 with spin–orbit coupling isn't set up here for magnets.", "Spin–orbit coupling, which is left out, splits a partly filled f shell, and may change this gap markedly.", "The remaining notes are on the crystal's structure and ground state.", "A partly filled 5f shell has several states in r²SCAN, and a calculation can end in one that is up to 0.1 eV per atom above the lowest, with another gap and another ranking of the magnetic orders.", "The ground state's moments on neptunium are the spins alone, without the orbital moments that spin–orbit coupling brings. The real moments on neptunium, and their order, may be quite different, or they may vanish.", "r²SCAN puts the filled 5f levels of neptunium too high and the empty ones too low, so the real gap may be much wider than r²SCAN's, as it was by 1.5 to 2 eV in our tests of three dioxides.", "r²SCAN can choose the wrong magnetic order, or give one to a crystal that really has none."], "structure": {"cell": {"a": 8.876}, "sites": [["Ba", "8c", 0.25, 0.25, 0.25], ["Ce", "4a", 0, 0, 0], ["Np", "4b", 0.5, 0.5, 0.5], ["O", "24e", 0.2515, 0, 0]], "relaxed_in": "r²SCAN", "starting_structure": "a guess, made by putting other elements into another crystal's structure, and relaxing or resizing it with learned potentials"}, "values": {"band_gap_eV": 2.38, "gap_type": "direct", "valence_top_at": "L", "conduction_bottom_at": "L", "least_direct_gap_eV": 2.38, "band_gap_with_spin_orbit_eV": null}, "ground_state": {"method": "r²SCAN", "program": "dft", "energy_above_hull_meV_per_atom": null, "band_gap_eV": 0.49, "magnetic_order": "ferromagnetic"}, "notes_on_the_results": {"notes": ["Both edges belong to the majority spin.", "HSE06 was started in more than one way, since it can stay in whichever state of an open shell it begins with.", "The run that is given began from a filling of the orbitals that a search in PBEsol+U had found, with a U on the d or f orbitals in its semilocal first stage alone.", "It ends 95 meV per atom below the state that HSE06 reaches from r²SCAN's moments alone, on the same structure.", "The remaining notes are on the crystal's structure and ground state.", "The f electrons can settle in several states here, and a plain start needn't reach the lowest. So after a first relaxation and search of the magnetic orders, the DFT code searched for it, on coarse settings and with no symmetry imposed. The r²SCAN structure and order were then found again, starting from that search's orbitals. A lower state may still exist, as in a larger cell. The crystal isn't compared with competing phases, since their orbitals weren't searched in that way. The ground state wasn't run with spin–orbit coupling, since such a run can't be started from chosen orbitals here."]}, "run_times": {"this_property": ["HSE06 single point with band energies, 3 runs (10 atoms, 50 k-points, bands at 2 k-points, spin-polarised): 94 s to 6.1 min each on 16 vCPUs (Intel Xeon), summing to 13 min.", "PBEsol+U single point (10 atoms, 16 k-points, spin-polarised): 8 s on 4 vCPUs (Intel Xeon).", "PBEsol+U single point (10 atoms, 16 k-points, spin-polarised): 37 s on 16 vCPUs (Intel Xeon).", "PBEsol+U search for the lowest filling of the orbitals (10 atoms, 16 k-points, spin-polarised, light settings): 14 s on 4 vCPUs (Intel Xeon).", "Together these used 3.6 vCPU-hours."]}}